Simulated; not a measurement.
{"formula": "Mg3In", "space_group": "P6_3/mmc", "property": "shifts of the vibrations at Γ with pressure", "method": {"name": "harmonic modes at Γ, from force constants by perturbation theory in r²SCAN, in cells with 2% less and more volume, with the shape and atoms relaxed", "program": "The DFT code, with our own scripts for the modes and their slopes", "known_error": "In our only test on a metal, Sb, the slope was nearly twice the measured one, while in 14 insulators without moments, half of 62 measured slopes, all under 10 cm⁻¹ per GPa, were met within 0.4."}, "notes": ["A Grüneisen parameter is −d ln ν/d ln V, and a slope is that times the frequency over the bulk modulus, both at zero pressure and 0 K.", "In our tests, two codes' Grüneisen parameters differed by up to 0.15 for lines above 170 cm⁻¹, and mostly by up to 0.4 for those from 90 to 150, and none under 90 was compared. For a line near 90 cm⁻¹ that pressure softens fast, they were −5.9 and −4.4.", "In our tests on 20 non-magnetic metals in r²SCAN, 1.5 times the k-points along each axis changed the highest line's Grüneisen parameter by 3% or less in 18, and by 10 and 14% in the other two.", "The k-points can move a metal's low modes far: in our tests a denser mesh raised one by half in one metal, and made a large imaginary one real in another."], "caution": "Some of these results are doubtful; see the notes after them.", "structure": {"cell": {"a": 6.3, "c": 5.172}, "sites": [["Mg", "6h", 0.8329, 0.6658, 0.25], ["In", "2c", "1/3", "2/3", 0.25]], "relaxed_in": "r²SCAN", "starting_structure": "a calculated one from the Materials Project"}, "values": {"highest_mode_slope_cm-1_per_GPa": 9.4, "highest_mode_gruneisen_parameter": 1.65, "least_gruneisen_parameter_of_modes_from_50_cm-1": 1.3, "modes": [{"frequency_cm-1": 74, "symmetry": "B1g", "allowed_in": "neither Raman nor infrared", "gruneisen_parameter": 1.8, "slope_cm-1_per_GPa": 3.0, "kinetic_energy_and_motion": "In 97%"}, {"frequency_cm-1": 81, "symmetry": "E2g", "allowed_in": "Raman", "gruneisen_parameter": 1.4, "slope_cm-1_per_GPa": 2.6, "kinetic_energy_and_motion": "In 95%"}, {"frequency_cm-1": 114, "symmetry": "A2g", "allowed_in": "neither Raman nor infrared", "gruneisen_parameter": 1.8, "slope_cm-1_per_GPa": 4.6, "kinetic_energy_and_motion": "Mg 100%"}, {"frequency_cm-1": 126, "symmetry": "E2g", "allowed_in": "Raman", "gruneisen_parameter": 1.3, "slope_cm-1_per_GPa": 3.8, "kinetic_energy_and_motion": "Mg 99%"}, {"frequency_cm-1": 128, "symmetry": "A2u", "allowed_in": "infrared", "gruneisen_parameter": 2.0, "slope_cm-1_per_GPa": 5.9, "kinetic_energy_and_motion": "Mg 61%, In 39%"}, {"frequency_cm-1": 131, "symmetry": "E1g", "allowed_in": "Raman", "gruneisen_parameter": 1.8, "slope_cm-1_per_GPa": 5.3, "kinetic_energy_and_motion": "Mg 100%"}, {"frequency_cm-1": 135, "symmetry": "E1u", "allowed_in": "infrared", "gruneisen_parameter": 1.7, "slope_cm-1_per_GPa": 5.1, "kinetic_energy_and_motion": "Mg 63%, In 37%"}, {"frequency_cm-1": 188, "symmetry": "B1u", "allowed_in": "neither Raman nor infrared", "gruneisen_parameter": 1.65, "slope_cm-1_per_GPa": 7.0, "kinetic_energy_and_motion": "Mg 100%"}, {"frequency_cm-1": 210, "symmetry": "E2u", "allowed_in": "neither Raman nor infrared", "gruneisen_parameter": 1.72, "slope_cm-1_per_GPa": 8.1, "kinetic_energy_and_motion": "Mg 100%"}, {"frequency_cm-1": 225, "symmetry": "E1u", "allowed_in": "infrared", "gruneisen_parameter": 1.57, "slope_cm-1_per_GPa": 7.9, "kinetic_energy_and_motion": "Mg 98%"}, {"frequency_cm-1": 231, "symmetry": "E2g", "allowed_in": "Raman", "gruneisen_parameter": 1.62, "slope_cm-1_per_GPa": 8.4, "kinetic_energy_and_motion": "Mg 95%"}, {"frequency_cm-1": 247, "symmetry": "B1g", "allowed_in": "neither Raman nor infrared", "gruneisen_parameter": 1.72, "slope_cm-1_per_GPa": 9.6, "kinetic_energy_and_motion": "Mg 97%"}, {"frequency_cm-1": 250, "symmetry": "B2u", "allowed_in": "neither Raman nor infrared", "gruneisen_parameter": 1.5, "slope_cm-1_per_GPa": 8.4, "kinetic_energy_and_motion": "Mg 100%"}, {"frequency_cm-1": 254, "symmetry": "A1g", "allowed_in": "Raman", "gruneisen_parameter": 1.65, "slope_cm-1_per_GPa": 9.4, "kinetic_energy_and_motion": "Mg 100%"}], "bulk_modulus_GPa": 44, "percent_change_of_axes_for_1_percent_of_volume": {"a": 0.32, "c": 0.36}}, "ground_state": {"method": "r²SCAN", "program": "dft", "energy_above_hull_meV_per_atom": 0, "magnetic_order": "none"}, "notes_on_the_results": {"notes": ["If it's really a metal, free electrons largely hide the infrared lines.", "A separate calculation of its harmonic spectrum, by frozen waves, found no imaginary mode at its own wavevectors."]}, "run_times": {"this_property": ["r²SCAN relaxation in a fixed cell, 7 runs (8 atoms, 640 k-points): from 5 s (1 step) to 10 s (3 steps) on 16 vCPUs (Intel Xeon), summing to 49 s.", "r²SCAN DFPT Γ-point phonons with their ground state, 3 runs (8 atoms, 640 k-points): 2.5 to 5.5 min each on 16 vCPUs, summing to 12 min.", "Together these used 3.5 vCPU-hours."]}}